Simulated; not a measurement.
{"formula": "Ta2RuRh", "space_group": "I4/mmm", "property": "plasma frequency and Fermi velocity", "method": {"name": "r²SCAN", "program": "The DFT code and BoltzTraP2 26.3.1", "known_error": "In our tests on 28 metals, its plasma frequencies missed the measured ones by 13% in the median and were mostly too high, most of all in the magnets Fe and FeSn, at 1.7 and 2.6 times the measured."}, "notes": ["BoltzTraP2 interpolated the bands from 301 irreducible k-points. The sums over the Fermi surface are at 300 K, without spin–orbit coupling. The plasma frequency is Drude's, unscreened. All electrons are taken to have one mean free path λ, which isn't calculated. Correlations that make electrons heavier are left out."], "structure": {"cell": {"a": 4.165, "c": 7.248}, "sites": [["Ta", "4d", 0, 0.5, 0.25], ["Ru", "2a", 0, 0, 0], ["Rh", "2b", 0, 0, 0.5]], "relaxed_in": "r²SCAN", "starting_structure": "a calculated one from the Alexandria database"}, "values": {"plasma_frequency_eV": 6.66, "rms_fermi_velocity_1e5_m_per_s": 5.1, "resistivity_times_mean_free_path_1e-16_ohm_m2": 6.22, "lowest_plasma_frequency_eV": 5.96, "highest_plasma_frequency_eV": 6.98, "resistivity_times_mean_free_path_along_best_axis_1e-16_ohm_m2": 5.83, "resistivity_times_mean_free_path_along_worst_axis_1e-16_ohm_m2": 7.17}, "ground_state": {"method": "r²SCAN", "program": "dft", "energy_above_hull_meV_per_atom": 85, "magnetic_order": "none"}, "notes_on_the_results": {"notes": ["The plasma frequency is 6.98 eV in the ab plane and 5.96 along c, with a root mean square of 6.66. On their own k-mesh, these sums have 1.02 states per eV and atom at the Fermi level.", "The resistivity times λ is 5.83 × 10⁻¹⁶ Ω m² in the ab plane and 7.17 along c, with a harmonic mean of 6.22."]}, "run_times": {"this_property": ["r²SCAN single point with band energies, 3 runs (4 atoms, 800 k-points): from 10 s (bands at 114 k-points) to 16 s (bands at 320 k-points) on 4 vCPUs (AMD EPYC), summing to 40 s.", "BoltzTraP2, band interpolation and Boltzmann transport, 2 runs (4 atoms, 5 bands): 11 s (114 irreducible k-points) and 14 s (301 irreducible k-points) on 4 vCPUs (Intel Xeon).", "Together these used 4.3 vCPU-minutes."]}}